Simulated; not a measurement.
{"formula": "BaZnMnSe3", "space_group": "Cmcm", "property": "electric field gradients and quadrupole couplings", "method": {"name": "r²SCAN+rVV10", "program": "dft", "known_error": "In our tests on 74 crystals, none a known magnet or with a U, 83 quadrupole couplings lay typically 10% from the measured ones, but small ones can be far off, and in four salts with nearly degenerate d orbitals Fe's Mössbauer splittings were mostly 1.6 to 3 times too large."}, "notes": ["The gradients are for atoms at rest. Vzz is the tensor's principal value of largest size. A coupling is the size of eQVzz/h, for the isotope's tabulated quadrupole moment Q (Stone, IAEA, INDC(NDS)-0833, 2021). A site's number counts its element's sites in the structure's order.", "The gradients are those of the magnetic state, whose order, uneven filling of the orbitals or slight distortion can give a site a gradient or an asymmetry that the structure's symmetry forbids. Where it makes a site's atoms differ, the largest is given. An NQR line leaves out the hyperfine field of that order, which would split it.", "The remaining notes are on the crystal's structure and ground state.", "Without a U, the gap in r²SCAN+rVV10 of a compound with moments on an open d shell can be several times too narrow.", "r²SCAN+rVV10 can choose the wrong magnetic order, or give one to a crystal that really has none."], "structure": {"cell": {"a": 4.112, "b": 13.949, "c": 10.289}, "sites": [["Ba", "4c", 0, 0.2488, 0.25], ["Zn", "4c", 0, 0.5322, 0.25], ["Mn", "4a", 0, 0, 0], ["Se", "4c", 0, 0.9322, 0.25], ["Se", "8f", 0, 0.371, 0.5547]], "relaxed_in": "r²SCAN+rVV10", "starting_structure": "a calculated one from the Open Quantum Materials Database"}, "values": {"sites": {"Ba": {"Vzz_1e21_V_per_m2": -0.83, "asymmetry": 0.66, "isotope": "137Ba", "quadrupole_coupling_size_MHz": 4.74, "highest_NQR_line_MHz": 2.53}, "Zn": {"Vzz_1e21_V_per_m2": -2.61, "asymmetry": 0.53, "isotope": "67Zn", "quadrupole_coupling_size_MHz": 7.7, "highest_NQR_line_MHz": 2.2}, "Mn": {"Vzz_1e21_V_per_m2": 0.79, "asymmetry": 0.05, "Vzz_axis": "at 48° to its shortest bond (to Se)", "isotope": "55Mn", "quadrupole_coupling_size_MHz": 6.28, "highest_NQR_line_MHz": 1.88}, "Se1": {"Vzz_1e21_V_per_m2": 9.0, "asymmetry": 0.4}, "Se2": {"Vzz_1e21_V_per_m2": 9.44, "asymmetry": 0.38}}}, "ground_state": {"method": "r²SCAN+rVV10", "program": "dft", "energy_above_hull_meV_per_atom": 48, "magnetic_order": "antiferromagnetic"}, "notes_on_the_results": {"notes": ["Among the atoms of Mn, Vzz lies along 2 different directions.", "By Löwdin's projections, Mn's d orbitals hold 5.35 electrons, and dxy + dx²−y² − (dxz + dyz)/2 − dz² is +0.01, with z along the axis of Vzz. These counts move charge from anions to cations, so they compare only between sites with like neighbours, and to about 0.03 electron. A positive imbalance makes Vzz more positive, but uneven p orbitals, which aren't counted, often outweigh it."]}, "run_times": {"this_property": ["r²SCAN+rVV10 single point with electric field gradients (24 atoms, 72 k-points, spin-polarised): 45 s on 16 vCPUs (AMD EPYC).", "r²SCAN+rVV10 single point (24 atoms, 72 k-points, spin-polarised): 41 s on 16 vCPUs (AMD EPYC).", "Together these used 23 vCPU-minutes."]}}